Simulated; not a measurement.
{"formula": "Ca3(BO3)2", "space_group": "R-3c", "property": "point defect", "of": {"defect": "B vacancy"}, "method": {"name": "r²SCAN supercell at one k-point, searched from several starting structures in PBEsol, corrected for its size, and set against HSE06's band edges", "program": "VASP 6.6.1, with our DFT code for the band edges and the permittivity, and pydefect 0.10.1 for the correction"}, "notes": ["Charges from +3 to −3 were calculated, in a supercell of 88 atoms whose images lie 10.7 Å apart. There, at one mean-value k-point, away from Γ, VASP relaxed 34 defect structures with PBEsol, and then, with r²SCAN, the best at each charge that the defect held. A relaxation stops, often at its first step in the second functional, once it is predicted to gain under 4 meV more in the first or 8 meV in the second, and that gain is counted. One that runs out of steps may have up to 50 meV left. The size correction (after Kumagai and Oba) uses a static permittivity of 9.1 to 12.4 by axis.", "At a charge of −1 or above, the vacancy's holes can bond the anions around it in many ways. So further starting structures brought those anions together, or moved one towards the empty site. The most promising new structures, if any, were also relaxed in r²SCAN, and count where it finds them clearly lower. A still lower one isn't ruled out.", "The remaining notes are on the crystal's structure and ground state.", "The gap in r²SCAN is typically 20 to 30% too narrow, by our tests."], "caution": "Some of these results are doubtful; see the notes after them.", "values": {"host_band_gap_eV": 6.75, "stable_charges": [2, 1, 0, -1, -2, -3], "transition_levels": [{"charges": "+2/+1", "above_valence_band_eV": 0.76, "below_conduction_band_eV": 5.99}, {"charges": "+1/0", "above_valence_band_eV": 2.35, "below_conduction_band_eV": 4.41}, {"charges": "0/-1", "above_valence_band_eV": 2.35, "below_conduction_band_eV": 4.41}, {"charges": "-1/-2", "above_valence_band_eV": 3.06, "below_conduction_band_eV": 3.69}, {"charges": "-2/-3", "above_valence_band_eV": 3.14, "below_conduction_band_eV": 3.61}], "formation_energy_with_fermi_level_at_valence_band_top_eV": {"+2": 0.42, "+1": 1.19, "0": 3.53, "-1": 5.88, "-2": 8.94, "-3": 12.08}, "formation_energy_with_fermi_level_in_mid_gap_eV": 1.95, "growth_for_these_energies": {"favours_the_defect": "most", "chemical_potentials_from_elements_at_0_K_eV": {"B": -6.0}, "in_equilibrium_with": ["O₂ gas at 1000 K and 1 bar", "solid CaO from the Materials Project"]}, "opposite_growth": {"chemical_potentials_from_elements_at_0_K_eV": {"B": -0.14}, "in_equilibrium_with": ["solid CaB₆ from the Materials Project", "solid B₆O from the Materials Project"], "adds_to_formation_energy_eV": 5.86}, "unpaired_electrons": {"+2": 1, "+1": 0, "0": 1, "-1": 0, "-2": 1, "-3": 0}, "capture_of_a_carrier": {"charge_before": -2, "captures": "electron", "zero_phonon_line_eV": 3.61, "relaxation_energy_eV": 1.42, "mean_phonon_energy_meV": 47, "huang_rhys_factor": 29.8, "classical_barrier_to_nonradiative_capture_eV": 0.85, "emission_peak_if_radiative_eV": 2.2, "emission_width_at_300_K_eV": 0.72}}, "structure": {"cell": {"a": 8.624, "c": 11.773}, "sites": [["Ca", "18e", 0.3586, 0, 0.25], ["B", "12c", 0, 0, 0.1174], ["O", "36f", 0.0129, 0.1663, 0.385]], "relaxed_in": "r²SCAN", "starting_structure": "a measured one from the Crystallography Open Database"}, "ground_state": {"method": "r²SCAN", "program": "our DFT code", "energy_above_hull_meV_per_atom": 0, "magnetic_order": "none"}, "notes_on_the_results": {"notes": ["Aligned by the mean electrostatic potential, HSE06's valence-band top lies 0.81 eV below r²SCAN's, and its conduction-band bottom 0.28 eV above r²SCAN's, whose gap is 5.66 eV with the supercell's settings. Unless it is said below, a deep level stays put while those edges move, so its depth changes by that edge's shift.", "At a charge of −3, its 3 nearest O (at first 1.38 Å away) move about 0.55 Å outwards. At a charge of −2, with one unpaired electron and 91% of the atoms' spin on two O, its 3 nearest O (at first 1.38 Å away) move by 0.2 to 0.7 Å outwards. At a charge of −1, its 3 nearest O (at first 1.38 Å away) move by up to 0.8 Å outwards and 0.4 Å inwards, and two O have formed a bond of 1.51 Å. At a charge of 0, with one unpaired electron and 83% of the atoms' spin on two O, one O atom nearby moves 1.3 Å, into the empty site, and then has 1 O at 1.41 Å. At a charge of +1, one O atom nearby moves 1.3 Å, into the empty site, and then has 2 O at 1.46 Å.", "At a charge of −2 the defect can capture an electron from the conduction-band bottom, which frees 3.61 eV. The atoms then move, by 4.6 amu^½ Å in mass-weighted distance, and give 1.42 eV to phonons, so the emission peaks at 2.20 eV. Of that relaxation, 0.44 eV is the correction for the cell's size, mostly for the ions' polarisation beyond it. The motion and its forces are only those within the cell. By the forces that set off that motion, the phonons' mean energy is 47 meV, and so the Huang–Rhys factor is 30. That makes the band 0.61 eV wide at half its height in the cold, and 0.72 eV at 300 K. The two states' parabolas cross 0.85 eV up, which is the classical barrier to capture without light. Any error in HSE06's gap passes into these energies. Stiff modes rule the phonons' mean energy, so the Huang–Rhys factor is a lower bound. The electron is taken from its band's edge, though by this method it first traps itself in this crystal, by perhaps 0.93 eV, which would lower the zero-phonon line by as much. In our tests in GaN, this method's emission peaks were 0.15 to 0.9 eV too low.", "With the Fermi level at the valence-band top, the formation energy is 2.27 eV at a charge of +3. By these runs that charge is never stable, and in a larger cell the defect may not keep it.", "O₂ is taken as no richer than at 1000 K and 1 bar, and all else is at 0 K. With the Fermi level less than 2.73 eV below the conduction-band bottom its energy is below zero, so it would form until it had pushed the Fermi level back.", "The size correction reaches 2.1 eV, so the energy at a charge of −3 is less sure. The level (+2/+1) lies inside r²SCAN's own valence band, and would leave the gap if it moved with that edge to HSE06's. By this method, the last hole at a charge of +2 is bound hardly more deeply, if at all, than one that traps itself in the perfect crystal, which gains 0.70 eV with its self-interaction avoided. So it may belong or pass to the host, and that charge may not be stable. The charges 0 and −2 are stable by 0.04 eV at most, which is within this method's error, so they may not all be stable. Its structure at a charge of +2 isn't described here, and may differ by bonds that are broken or made. Only the nearest neighbours are listed, so longer bonds may be left out. HSE06 often makes so wide a gap too narrow, by a few tenths of an eV or, in the widest, by over 2 eV, so levels may lie further from one edge or both than is given, and one just inside the true gap may be missed. The edges' error also passes into the formation energies of charged states, and of those with a shallow or localised carrier.", "The remaining notes are on the crystal's structure and ground state.", "Learned potentials relaxed some other structures of this formula and put them higher, and DFT didn't calculate them, so one may still be lower."], "on_the_method": {"known_error": "This sort of defect wasn't checked systematically, but donors' levels deeper than 0.1 eV were 0.4 eV from measured ones on average, and anion vacancies' 0.6 eV; formation energies were 0.5 eV off for Schottky and Frenkel pairs, nearly all in halides, and a like calculation of neutral oxygen vacancies was 0.8 eV off."}}, "run_times": {"this_property": ["Our DFT code, r²SCAN single point (22 atoms, 50 k-points): 4 s on 4 vCPUs (AMD EPYC 9R45).", "Our DFT code, HSE06 single point with band energies (22 atoms, 3×3×3 k-mesh, bands at 1 k-point): 49 s on 16 vCPUs (AMD EPYC).", "Our DFT code, r²SCAN single point with band energies (22 atoms, 108 k-points, bands at 4 k-points): 10 s on 4 vCPUs (AMD EPYC).", "Our DFT code, r²SCAN DFPT Γ-point phonons, permittivity and Born charges with their ground state (22 atoms, 50 k-points, further k-points of its own for the field's response): 35 s on 16 vCPUs (AMD EPYC).", "pydefect, finite-size charge corrections, 39 runs: 2 to 4 s each on 4 vCPUs, summing to 1.9 min.", "Its runs, timed or not, include those on the perfect crystal, and any on an element, but not those behind its hull of competing phases."]}}